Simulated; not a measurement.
{"formula": "C16H12BrNO5S", "space_group": "P-1", "property": "electric field gradients and quadrupole couplings", "method": {"name": "r²SCAN+rVV10", "program": "dft", "known_error": "In our tests on 74 crystals, 83 quadrupole couplings of various elements lay typically 10% from the measured ones, and within 25% four times in five, though small ones can be far off."}, "notes": ["The gradients are for atoms at rest. Vzz is the tensor's principal value of largest size. A coupling is the size of eQVzz/h, for the isotope's tabulated quadrupole moment Q (Stone, IAEA, INDC(NDS)-0833, 2021). A site's number counts its element's sites in the structure's order.", "Our tests had no ²H, and no ¹⁴N in a molecule. Where water or a CH₃, NH₃ or NH₄ group turns, a measured coupling is an average, and can be far smaller.", "The remaining notes are on the crystal's structure and ground state.", "In a crystal of molecules, the gap in r²SCAN+rVV10 was typically 35 to 45% narrower than by G₀W₀ in our tests."], "caution": "Some of these results are doubtful; see the notes after them.", "values": {"sites": {"C1": {"Vzz_1e21_V_per_m2": 1.71, "asymmetry": 0.19}, "C2": {"Vzz_1e21_V_per_m2": 4.26, "asymmetry": 0.14}, "C3": {"Vzz_1e21_V_per_m2": -3.06, "asymmetry": 0.72}, "C4": {"Vzz_1e21_V_per_m2": 3.69, "asymmetry": 0.04}, "C5": {"Vzz_1e21_V_per_m2": 3.05, "asymmetry": 0.11}, "C6": {"Vzz_1e21_V_per_m2": -4.04, "asymmetry": 0.73}, "C7": {"Vzz_1e21_V_per_m2": 2.95, "asymmetry": 0.17}, "C8": {"Vzz_1e21_V_per_m2": 3.13, "asymmetry": 0.18}, "C9": {"Vzz_1e21_V_per_m2": 3.17, "asymmetry": 0.07}, "C10": {"Vzz_1e21_V_per_m2": -3.37, "asymmetry": 0.26}, "C11": {"Vzz_1e21_V_per_m2": 3.03, "asymmetry": 0.21}, "C12": {"Vzz_1e21_V_per_m2": -4.17, "asymmetry": 0.83}, "C13": {"Vzz_1e21_V_per_m2": 2.43, "asymmetry": 0.48}, "C14": {"Vzz_1e21_V_per_m2": 3.27, "asymmetry": 0.28}, "C15": {"Vzz_1e21_V_per_m2": -2.23, "asymmetry": 0.3}, "C16": {"Vzz_1e21_V_per_m2": 1.28, "asymmetry": 0.31}, "H1": {"Vzz_1e21_V_per_m2": 2.84, "asymmetry": 0.05, "isotope": "2H", "quadrupole_coupling_size_MHz": 0.197, "highest_NQR_line_MHz": 0.15}, "H2": {"Vzz_1e21_V_per_m2": 2.86, "asymmetry": 0.05, "isotope": "2H", "quadrupole_coupling_size_MHz": 0.198, "highest_NQR_line_MHz": 0.151}, "H3": {"Vzz_1e21_V_per_m2": 2.45, "asymmetry": 0.06, "isotope": "2H", "quadrupole_coupling_size_MHz": 0.17, "highest_NQR_line_MHz": 0.13}, "H4": {"Vzz_1e21_V_per_m2": 2.83, "asymmetry": 0.05, "isotope": "2H", "quadrupole_coupling_size_MHz": 0.196, "highest_NQR_line_MHz": 0.149}, "H5": {"Vzz_1e21_V_per_m2": 2.86, "asymmetry": 0.06, "isotope": "2H", "quadrupole_coupling_size_MHz": 0.198, "highest_NQR_line_MHz": 0.151}, "H6": {"Vzz_1e21_V_per_m2": 2.87, "asymmetry": 0.06, "isotope": "2H", "quadrupole_coupling_size_MHz": 0.198, "highest_NQR_line_MHz": 0.151}, "H7": {"Vzz_1e21_V_per_m2": 2.84, "asymmetry": 0.06, "isotope": "2H", "quadrupole_coupling_size_MHz": 0.196, "highest_NQR_line_MHz": 0.15}, "H8": {"Vzz_1e21_V_per_m2": 2.68, "asymmetry": 0.03, "isotope": "2H", "quadrupole_coupling_size_MHz": 0.186, "highest_NQR_line_MHz": 0.14}, "H9": {"Vzz_1e21_V_per_m2": 2.74, "asymmetry": 0.03, "isotope": "2H", "quadrupole_coupling_size_MHz": 0.189, "highest_NQR_line_MHz": 0.143}, "H10": {"Vzz_1e21_V_per_m2": 2.88, "asymmetry": 0.07, "isotope": "2H", "quadrupole_coupling_size_MHz": 0.199, "highest_NQR_line_MHz": 0.153}, "H11": {"Vzz_1e21_V_per_m2": 2.83, "asymmetry": 0.03, "isotope": "2H", "quadrupole_coupling_size_MHz": 0.196, "highest_NQR_line_MHz": 0.149}, "H12": {"Vzz_1e21_V_per_m2": 2.89, "asymmetry": 0.06, "isotope": "2H", "quadrupole_coupling_size_MHz": 0.2, "highest_NQR_line_MHz": 0.152}, "O1": {"Vzz_1e21_V_per_m2": -14.2, "asymmetry": 0.05, "isotope": "17O", "quadrupole_coupling_size_MHz": 8.8, "highest_NQR_line_MHz": 2.64}, "O2": {"Vzz_1e21_V_per_m2": -16.5, "asymmetry": 0.23, "isotope": "17O", "quadrupole_coupling_size_MHz": 10.2, "highest_NQR_line_MHz": 3.03}, "O3": {"Vzz_1e21_V_per_m2": 16.6, "asymmetry": 0.44, "isotope": "17O", "quadrupole_coupling_size_MHz": 10.3, "highest_NQR_line_MHz": 2.98}, "O4": {"Vzz_1e21_V_per_m2": 11.6, "asymmetry": 0.15, "isotope": "17O", "quadrupole_coupling_size_MHz": 7.19, "highest_NQR_line_MHz": 2.15}, "O5": {"Vzz_1e21_V_per_m2": 11.5, "asymmetry": 0.23, "isotope": "17O", "quadrupole_coupling_size_MHz": 7.09, "highest_NQR_line_MHz": 2.11}, "N": {"Vzz_1e21_V_per_m2": -10.1, "asymmetry": 0.1, "isotope": "14N", "quadrupole_coupling_size_MHz": 4.98, "highest_NQR_line_MHz": 3.86}, "S": {"Vzz_1e21_V_per_m2": 6.26, "asymmetry": 0.11, "isotope": "33S", "quadrupole_coupling_size_MHz": 10.5, "highest_NQR_line_MHz": 5.26}, "Br": {"Vzz_1e21_V_per_m2": 75.8, "asymmetry": 0.08, "Vzz_axis": "towards a neighbouring C", "isotope": "79Br", "quadrupole_coupling_size_MHz": 565, "highest_NQR_line_MHz": 283}}}, "structure": {"cell": {"a": 5.254, "b": 11.633, "c": 12.675, "alpha": 88.6, "beta": 79.01, "gamma": 83.1}, "sites": [["C", "2i", 0.0075, 0.3834, 0.1514], ["C", "2i", 0.056, 0.2589, 0.1345], ["C", "2i", 0.0626, 0.5828, 0.1342], ["C", "2i", 0.0945, 0.7925, 0.3861], ["C", "2i", 0.1305, 0.6791, 0.4229], ["C", "2i", 0.1688, 0.7928, 0.7913], ["C", "2i", 0.1594, 0.4691, 0.1078], ["C", "2i", 0.1804, 0.3897, 0.7992], ["C", "2i", 0.2107, 0.8792, 0.4262], ["C", "2i", 0.2369, 0.5901, 0.7819], ["C", "2i", 0.2832, 0.6511, 0.5], ["C", "2i", 0.3094, 0.9765, 0.7985], ["C", "2i", 0.3335, 0.4754, 0.7568], ["C", "2i", 0.3627, 0.8528, 0.5039], ["C", "2i", 0.3977, 0.7387, 0.5396], ["C", "2i", 0.4574, 0.0458, 0.8572], ["H", "2i", 0.0268, 0.1849, 0.6731], ["H", "2i", 0.0387, 0.6117, 0.3923], ["H", "2i", 0.0942, 0.8366, 0.7239], ["H", "2i", 0.1806, 0.9674, 0.3974], ["H", "2i", 0.254, 0.2999, 0.7814], ["H", "2i", 0.3099, 0.563, 0.5291], ["H", "2i", 0.3457, 0.4454, 0.0553], ["H", "2i", 0.3241, 0.0882, 0.9258], ["H", "2i", 0.3908, 1.01, 0.1123], ["H", "2i", 0.4519, 0.9184, 0.5379], ["H", "2i", 0.5399, 0.1118, 0.8035], ["H", "2i", 0.5228, 0.4519, 0.7074], ["O", "2i", 0.2215, 0.0067, 0.7196], ["O", "2i", 0.2304, 0.2019, 0.0749], ["O", "2i", 0.2786, 0.8713, 0.8466], ["O", "2i", 0.2718, 0.4059, 0.3773], ["O", "2i", 0.298, 0.1948, 0.3402], ["N", "2i", 0.3574, 0.6914, 0.7541], ["S", "2i", 0.4209, 0.2943, 0.3585], ["Br", "2i", 0.2597, 0.7034, 0.076]], "relaxed_in": "r²SCAN+rVV10", "starting_structure": "a measured one from the Crystallography Open Database"}, "ground_state": {"method": "r²SCAN+rVV10", "program": "dft", "energy_above_hull_meV_per_atom": 287, "magnetic_order": "none"}, "notes_on_the_results": {"notes": ["By Löwdin's projections, Br's p orbital along the axis of Vzz holds 1.18 electrons, and the two across it 1.94 each on average. These counts move charge from anions to cations, so they compare only between sites with like neighbours, and to about 0.03 electron. In our tests such counts followed large changes of a gradient, but not always those of about 10%.", "Where the asymmetry is near 1, Vzz's sign and axis say little.", "The remaining notes are on the crystal's structure and ground state.", "Its volume ends 5% smaller than in the measured structure from which it began. The calculation leaves out thermal and zero-point expansion."]}, "run_times": {"this_property": ["r²SCAN+rVV10 single point with electric field gradients (72 atoms, 56 k-points): 25 s on 16 vCPUs (AMD EPYC).", "r²SCAN+rVV10 single point (72 atoms, 56 k-points): 1.7 min on 16 vCPUs (Intel Xeon).", "Together these used 34 vCPU-minutes."]}}